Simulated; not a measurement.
{"formula": "NaAgCl3", "space_group": "R-3c", "property": "band gap", "method": {"name": "HSE06, without phonons or spin–orbit coupling", "program": "dft", "known_error": "In our tests HSE06 closed several narrow gaps, of up to 0.3 eV, and an optical one of 0.75 eV. A zero can also be false where the real crystal has a lower symmetry."}, "notes": ["The calculation keeps the crystal's symmetry, so it could miss a gap that needs orbitals or charges to order, or atoms to pair."], "caution": "The crystal's structure or ground state is in some doubt; see the notes after the results.", "values": {"band_gap_eV": 0.0}, "structure": {"cell": {"a": 6.92, "c": 17.111}, "sites": [["Na", "6a", 0, 0, 0.25], ["Ag", "6b", 0, 0, 0], ["Cl", "18e", 0.3998, 0, 0.25]], "relaxed_in": "r²SCAN", "starting_structure": "a guess, made by putting other elements into another crystal's structure, and relaxing or resizing it with learned potentials"}, "ground_state": {"method": "r²SCAN", "program": "dft", "energy_above_hull_meV_per_atom": 28, "band_gap_eV": 0.0, "magnetic_order": "none"}, "notes_on_the_results": {"notes": ["The remaining notes are on the crystal's structure and ground state.", "The crystal lies 28 meV per atom above another structure of this formula, one built by analogy with a form of NaCuF₃, in space group P2_1/c.", "By the formula's charges, there are holes on its Ag or its anions, which r²SCAN may spread too far. So the real crystal may have moments or a gap, as most other salts with such holes do in our calculations."]}, "run_times": {"this_property": ["HSE06 single point with band energies (10 atoms, 4×4×4 k-mesh, bands at 2 k-points): 35 s on 16 vCPUs (Intel Xeon).", "HSE06 single point (10 atoms, 4×4×4 k-mesh): 19 s on 16 vCPUs (Intel Xeon).", "Together these used 14 vCPU-minutes."]}}